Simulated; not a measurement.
{"formula": "PtCu", "space_group": "R-3m", "property": "electron–phonon coupling and superconductivity", "method": {"name": "Harmonic phonons and their coupling to the electrons by linear response in r²SCAN, without spin–orbit coupling, and then the isotropic Eliashberg equations, with an assumed μ* of 0.13, the conventional value (arXiv:cond-mat/9604124), which we take at the phonons' root mean square energy", "program": "dft", "known_error": "In our tests on 39 superconductors it gave 0.3 to 5.5 times the measured transition temperature, and typically 1.3 times, on 20 its λ was typically 1.5 times the value inferred from experiment, and a few metals that hardly superconduct, or don't, got transitions of up to 12 K."}, "notes": ["The mesh of phonons stands for a supercell 12 Å wide. The electrons' smearing of 0.4 eV, with which the phonons were calculated, can hide a weak charge-density wave. For the sums over the Fermi surface, the phonons and their coupling were interpolated onto a much denser mesh.", "Spin–orbit coupling is left out, which may matter with Pt.", "A transition temperature of zero means that none was found down to 0.1 K."], "caution": "Some of these results are doubtful; see the notes after them.", "structure": {"cell": {"a": 2.72, "c": 12.748}, "sites": [["Pt", "3a", 0, 0, 0], ["Cu", "3b", 0, 0, 0.5]], "relaxed_in": "r²SCAN", "starting_structure": "a calculated one from the Materials Project"}, "values": {"electron_phonon_coupling_lambda": 0.16, "lambda_by_the_element_that_moves": {"Pt": 0.1, "Cu": 0.06}, "three_lowest_branches_share_of_lambda_percent": 64, "most_strongly_coupled_share_of_the_zone_that_gives_half_of_lambda_percent": 30, "superconducting_temperature_K": 0.0, "superconducting_temperature_at_other_mu_star_K": {"0.10": 0, "0.16": 0}, "superconducting_temperature_anisotropic_K": 0.0, "sommerfeld_coefficient_with_phonon_enhancement_mJ_per_K2_per_mol_of_formula_units": 2.0, "states_of_both_spins_at_fermi_level_per_eV_per_atom": 0.37, "plasma_energy_eV": 7.2, "root_mean_square_fermi_speed_1e6_m_per_s": 0.85, "coupling_weighted_logarithmic_mean_phonon_energy_meV": 15, "coupling_weighted_root_mean_square_phonon_energy_meV": 17, "lambda_times_mean_square_phonon_energy_meV2": 45, "phonon_energy_below_which_half_of_lambda_lies_meV": 16, "highest_phonon_energy_meV": 30}, "measured": ["Measured on CuPt (Fm-3m): Sommerfeld coefficient 0.825 mJ/(K²·mol of atoms) (disordered)."], "ground_state": {"method": "r²SCAN", "program": "dft", "energy_above_hull_meV_per_atom": 0, "magnetic_order": "none"}, "notes_on_the_results": {"notes": ["With an eighth of the points on the mesh for the Fermi surface, λ comes out within 1%. The full mesh's density of states is within 3% of the converged one. The phonons' own mesh wasn't refined. The phonons were calculated directly at none of the wavevectors that would double the primitive cell, so an instability there could be missed.", "The remaining notes are on the crystal's structure and ground state.", "Learned potentials relaxed some other structures of this formula and put them higher, and DFT didn't calculate them, so one may still be lower."]}, "run_times": {"this_property": ["r²SCAN single point (2 atoms, 338 k-points): 5 s on 4 vCPUs (AMD EPYC).", "r²SCAN relaxation (2 atoms, 4,000 k-points, 5 steps): 15 s on 4 vCPUs (AMD EPYC).", "r²SCAN relaxation (2 atoms, 8,788 k-points, 5 steps): 9 s on 16 vCPUs (AMD EPYC).", "r²SCAN DFPT electron–phonon coupling with its ground state, Boltzmann resistivity and Eliashberg equations (2 atoms, 1,323 k-points, 49-point q-mesh, 49,000-point fine k- and q-mesh): 28 min on 16 vCPUs (AMD EPYC).", "Together these used 7.6 vCPU-hours."]}}